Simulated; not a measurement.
{"property": "adsorption energy", "adsorbate": "NO", "adsorbate_name": "nitric oxide", "adsorbate_formula": "NO", "surface": "bare monoclinic HfO₂(-111)", "series": ["Adsorption of light diatomic gases on bare monoclinic HfO₂(-111), changing the molecule", "Adsorption of NO on bare oxides, changing the oxide", "Adsorption of NO on monoclinic HfO₂(-111), changing how the surface is ended"], "definition": "The energy of the slab with one adsorbate, less those of the relaxed clean slab and the free adsorbate, so that a negative one means binding. It has no zero-point, thermal or spin–orbit term.", "method": "Plane-wave PAW DFT, with a dipole correction and Gaussian smearing of 0.01 eV, extrapolated to none. r²SCAN+rVV10 relaxed the slabs at a cutoff of 570 eV with the Γ point. rev-vdW-DF2, RPBE-D3, HSE06-D3 and ωB97M-V are self-consistent single points on those structures, at 510 eV (570 for ωB97M-V). D3 is the dftd3 library's, with zero damping for RPBE and Becke–Johnson damping for HSE06. The free adsorbate is in a box, at Γ. The DFT code's cutoffs are the middle of a smooth edge, and its single points have its search for lower electronic states. Its runs with the adsorbate are spin-polarised, with the total moment held.", "slab": "The slab was cut from the bulk crystal, with 3 trilayers, of which the lowest is held. Its back is bare and relaxed. Its cell has 72 O and 36 Hf, and one adsorbate on one side, which is 0.76 per nm².", "search": "The learned potential PET-MAD with D3 proposed poses from 80 starts and 24 further moves. DFT took a few steps in 11 trials, and went on to relax 5. The search was for the whole molecule, and didn't look for its reactions, whose products may lie much lower. Starts were put in contact, so a barrier may lie between the gas and a structure here.", "known_errors": "Against 25 measured energies of small molecules on bare MgO, TiO₂ and ZnO, r²SCAN+rVV10 passed our check. It missed them by 0.12 eV on average (20% of their mean), always binding too strongly, and changes between like cases by 0.08 eV (23%). The other methods' errors in the energies were 9% in rev-vdW-DF2, 17% in RPBE-D3, 24% in HSE06-D3 and 19% in ωB97M-V. None of those adsorbates was a radical or a reactive fragment, so this case counts as unchecked. In 76 adsorptions of molecules on silicon and, less often, its oxide and nitride, mostly weak ones, the mean differences from our values corrected to CCSD(T) were 8% (0.05 eV) for r²SCAN+rVV10, 10% for rev-vdW-DF2, 12% for ωB97M-V, 15% for RPBE-D3 and 17% for HSE06-D3. In 70 random cases, two searches that were at least as thorough as this one differed by over 0.05 eV in five (by up to 1.2 eV, or about 50%), and in a sixth only one of them found a minimum with the molecule whole. So a lower structure is missed in a few per cent or more. In 25 cases, 1.3 to 2 times the area moved the energy by 0.02 eV on average (1%), and 0.19 at most. In 27 cases on nine crystalline faces, a slab half as thick again moved it by 0.01 eV on average (1%) and 0.08 at most, but on rutile TiO₂(110) the thickness moved it by up to 0.3 eV (12%).", "adsorption_energy_eV": {"r²SCAN+rVV10": -0.58, "rev-vdW-DF2": -0.51, "RPBE-D3": -0.37, "HSE06-D3": -0.45, "ωB97M-V": -0.45}, "agreement": "The 5 functionals agree on the sign. They span 0.21 eV, or 36% of r²SCAN+rVV10's value.", "log10_of_the_desorption_rate_per_s": {"about": "Only an estimate, which takes the binding energy for the barrier. Its prefactor of 1e15 per second is assumed, and could be off by two or three powers of ten. Each 0.1 eV of error in the energy is about another, and r²SCAN+rVV10 mostly binds too strongly, so the true rate is probably higher, and may lie outside the range. A reaction may come first.", "150 °C": {"r²SCAN+rVV10": 8, "range_over_the_functionals": [8, 11]}, "300 °C": {"r²SCAN+rVV10": 10, "range_over_the_functionals": [10, 12]}}, "in_r²SCAN+rVV10": {"geometry": {"about": "A bond here is a distance within 0.4 Å of the sum of two covalent radii, or 0.3 Å with H.", "binding": "Its N is bonded to 1 Hf of the surface.", "bonds_to_the_surface": {"adsorbate N to surface Hf (which had bonds to 6 O)": {"ang": [2.46], "bond_index_ICOBI": [0.28]}}, "height_of_its_lowest_N_over_the_outermost_O_ang": 1.27, "its_most_changed_bonds_free_and_adsorbed_ang": {"N–O": [[1.146, 1.142]]}, "largest_move_in_the_slab_but_for_H_ang": {"O": 0.06}, "shortest_distance_to_its_periodic_images_ang": 10.99}, "parts_of_the_energy_eV": {"straining_the_slab": 0.04, "straining_the_adsorbate": 0.0, "joining_the_two_in_those_shapes": -0.62}, "rVV10's_term_within_the_whole_eV": -0.14, "bader_charges_e": {"net_on_the_adsorbate's_atoms": -0.03, "at_its_closest_bonds_before_and_after": {"adsorbate N": [0.45, 0.36], "surface Hf (which had bonds to 6 O)": [2.69, 2.7]}}, "dipole_of_the_free_adsorbate_debye": 0.18, "shift_of_the_vacuum_level_on_adsorption_eV": -0.17, "moments_muB": {"free_adsorbate": 1.0, "clean_slab": 0.0, "slab_with_the_adsorbate": 1.0, "of_which_on_the_adsorbate_by_hirshfeld": 0.92}, "vibrations": {"about": "Harmonic and unscaled. The slab is fixed. Modes against the surface are rough, and those under 100 cm⁻¹ aren't listed.", "free_per_cm": [1957], "adsorbed_per_cm": [1948, 249, 215, 156], "change_of_zero_point_energy_on_adsorption_eV": 0.04}, "other_relaxed_structures": [{"binding": "Its O is bonded to 1 Hf of the surface.", "closest_bonds": ["adsorbate O to surface Hf (which had bonds to 6 O), 2.58 Å"], "energy_from_the_same_zero_eV": -0.41}], "structure": {"about": "In Å, from the slab's nearest atom, with z along the outward normal.", "cell_ang": [[11.87, 0.0, 0.0], [-4.945, 11.033, 0.0], [0.0, 0.0, 26.0]], "adsorbate": ["N 0.34 0.50 2.38", "O 1.23 0.85 2.99"], "nearest_atoms_of_the_slab": ["Hf 0.00 0.00 0.00", "O -0.59 2.11 0.58", "O 2.02 0.58 -0.08", "O 2.12 3.05 1.11", "O -1.20 -1.56 0.66", "O 1.24 -1.74 0.20", "O -2.02 0.47 -0.80", "Hf 0.62 3.95 0.21", "Hf 3.22 2.25 -0.32", "Hf 3.15 -1.20 -0.34"]}}, "orbital_levels_from_the_vacuum_eV": {"about": "A thin slab's edges differ from a thick crystal's, and may be those of either face. An empty level within 1.2 eV of the vacuum is left out.", "r²SCAN+rVV10": {"clean_slab_over_the_whole_zone": {"highest_filled": -6.84, "lowest_empty": -2.36}, "free_adsorbate": {"highest_filled": -4.91, "lowest_empty": -3.91}, "clean_slab_on_the_mesh": {"highest_filled": -6.86, "lowest_empty": -2.3}, "with_the_adsorbate_on_the_mesh": {"highest_filled": -5.97, "lowest_empty": -4.58, "shares_of_those_on_the_adsorbate": [0.91, 0.92]}}, "HSE06": {"clean_slab_over_the_whole_zone": {"highest_filled": -7.52, "lowest_empty": -1.91}, "free_adsorbate": {"highest_filled": -5.95, "lowest_empty": -3.13}, "with_the_adsorbate_on_the_mesh": {"highest_filled": -6.97, "lowest_empty": -3.86, "shares_of_those_on_the_adsorbate": [0.88, 0.92]}}}, "runs_below": "They are those on the slab with its adsorbate, and any that ran out of memory. The references' had like inputs, and are left out with their warnings. The first steps were stopped after six on purpose, which the DFT code can call a failure.", "run_times": ["search for poses with the learned potential PET-MAD-S 1.6.0 and D3 (110 atoms): 1,271 s on 16 vCPUs (AMD EPYC).", "r²SCAN+rVV10 first steps from several poses in the DFT code, 3 runs (110 atoms): 629 to 1,173 s each on 8 vCPUs (AMD EPYC).", "r²SCAN+rVV10 relaxation, 5 runs (110 atoms): 287 to 1,060 s each on 8 vCPUs (AMD EPYC, Intel Xeon).", "r²SCAN+rVV10 forces at displaced structures, for vibrations, in the DFT code (110 atoms): 782 s on 8 vCPUs (AMD EPYC).", "r²SCAN+rVV10 single point, 3 runs (110 atoms): 351 to 595 s each on 8 vCPUs (AMD EPYC, Intel Xeon).", "rev-vdW-DF2 and RPBE single points (110 atoms): 235 s on 8 vCPUs (AMD EPYC).", "run in the DFT code that needed more memory, 2 runs: 874 to 992 s each on 8 vCPUs (AMD EPYC).", "HSE06 single point (110 atoms): 1,166 s on 16 vCPUs (AMD EPYC).", "run in the DFT code that needed more memory: 5,898 s on 16 vCPUs (Intel Xeon).", "ωB97M-V single point (110 atoms): 2,506 s on 32 vCPUs (AMD EPYC)."]}